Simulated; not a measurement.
{"material": "CoSn₂ on GaN(000-1)", "family": "contacts to nitride semiconductors", "design": {"semiconductor": "GaN", "face": "(000-1)", "contact": "CoSn2"}, "name": "CoSn₂ on GaN(000-1)", "semiconductor": "GaN", "semiconductor_face": "(000-1)", "contact": "CoSn2", "contact_structure": "relaxed from COD 1524261", "contact_space_group": "I4/mcm", "spin": "none, so any magnetic order is left out", "terminating_element": null, "segregated_element": null, "method": "Periodic cells of alternating semiconductor and contact, each with two interfaces and its own orientation of the contact, which takes the strain. The learned potential PET-MAD chose each cell's endings and arrangement. Our DFT code then relaxed all but the semiconductor's middle in r²SCAN (PAW, 480 eV). A barrier joins r²SCAN's Fermi level to the bulk's HSE06 band edges through the electrostatic potential in that middle, with spin–orbit coupling in the valence edge. It is the named face's, and the interface energy is the mean of that face's and the opposite one's. The interface energy is against the bulk semiconductor and the strained contact, whose strain energy is the learned potential's, at the chemical potentials given, which are in the middle of any range that is left free, and against the pure element for any added atoms. That with no reservoir has each cell at the potentials that favour it least, of those that the two crystals allow. A relaxation has settled once its forces are under 0.12 eV/Å and the next step promises under 0.03 eV, or once they are under 0.35 eV/Å and two steps have gained under 0.03 eV.", "check_against_measurements": {"summary": "This method failed its comparison with measurements on such contacts. Against published electron barriers of 13 contacts on GaN and AlN, it was 1.16 eV off (root mean square), though studies of n-type and p-type layers differ by more than that among themselves. Within one study, the difference between two contacts was 1.00 eV off, which is worse than the 0.42 eV of predicting none. AlGaN₂, BN, most compounds and interface energies are unchecked. That comparison came before the search was made to favour stoichiometric faces, and a rerun of most of its cases was still worse than predicting none. The calculated gaps of GaN and AlN are 3.15 and 5.61 eV, against a measured 3.43 (Liu et al., MRS Proceedings) and 6.02 (Physical Review B 82, 075208, 2010). So these values are this method's, and aren't known to be a real contact's.", "properties": {}}, "notes": ["with one cell, the barrier is that of the arrangement found, and another search could give a different one", "on this polar face the barrier is rough, as the potential's slope in the semiconductor's middle is followed in a straight line to the face", "every interface is clean and at 0 K; the search lets the outer 3 to 4 Å of each crystal mix, which for a reactive metal can take up most or all of the contact, as that may be only 11 Å thick", "the search is short and can miss the lowest arrangement, and the barriers have no image lowering or band bending", "the k-mesh is shifted to leave out the zone's centre, so states at a band's very edge aren't sampled; a negative barrier means that the Fermi level lies in the band, and its size is rough", "VASP supplied the band edges' small steps from the k-mesh to the true extrema, and the spin–orbit shift", "in choosing the cells, any more or less N than a stoichiometric face has was priced at whichever end of the semiconductor's range of chemical potentials favours it least", "the search could add or remove outer atoms, so the element that meets the contact needn't be the one that usually ends this face"], "electron_barrier_eV": 1.57, "hole_barrier_eV": 1.59, "hse06_band_gap_eV": 3.15, "interface_energy_J_per_m2": 1.3, "interface_energy_with_no_reservoir_J_per_m2": 1.3, "values_are": "means over the cells", "cells_without_a_result": 0, "barrier_standard_error_eV": 0.27, "barrier_standard_error_is": "from the 0.27 eV by which such a contact's cells usually scatter", "chemical_potentials_against_the_elements_eV": {"Ga": -0.65, "N": -0.65, "Co": 0.03, "Sn": 0.03}, "cells": [{"contact_face": "(100)", "contact_strains_percent": [1.7, 1.1], "area_angstrom2": 35.2, "formula": "Co8Ga36N36Sn19", "electron_barrier_eV": 1.57, "hole_barrier_eV": 1.59, "interface_energy_J_per_m2": 1.3, "rough_electron_barrier_at_the_opposite_face_eV": 0.73, "k_mesh": [6, 4, 1], "largest_force_eV_per_angstrom": 0.074, "relaxation_settled": true, "thickest_mixed_layer_angstrom": 0.0, "contact_atoms": 27, "contact_atoms_over_3.6_angstrom_from_the_semiconductors": 20, "structure_from_the_learned_potential": {"lattice_angstrom": [[4.783, 2.761, 0.0], [-3.188, 5.523, 0.0], [0.489, 2.728, 38.883]], "species": ["Sn", "Sn", "Co", "Co", "Sn", "Sn", "Sn", "Sn", "Ga", "Ga", "Ga", "Ga", "N", "N", "N", "N", "Ga", "Ga", "Ga", "Ga", "N", "N", "N", "N", "Ga", "Ga", "Ga", "Ga", "N", "N", "N", "N", "Ga", "Ga", "Ga", "Ga", "N", "N", "N", "N", "Ga", "Ga", "Ga", "Ga", "N", "N", "N", "N", "Ga", "Ga", "Ga", "Ga", "N", "N", "N", "N", "Ga", "Ga", "Ga", "Ga", "N", "N", "N", "N", "Ga", "Ga", "Ga", "Ga", "N", "N", "N", "N", "Ga", "Ga", "Ga", "Ga", "N", "N", "N", "N", "Sn", "Sn", "Sn", "Co", "Co", "Sn", "Sn", "Sn", "Sn", "Co", "Co", "Sn", "Sn", "Sn", "Sn", "Co", "Co", "Sn", "Sn"], "cartesian_positions_angstrom": [[-2.464, 4.374, -16.12], [0.96, 3.96, -16.121], [3.243, 2.791, -15.15], [0.846, 1.414, -15.152], [-0.104, 5.808, -13.796], [-1.4, 2.53, -13.798], [-3.053, 5.412, -13.222], [1.566, 2.934, -13.222], [-1.576, 2.737, -10.768], [-0.008, 5.542, -10.768], [-3.176, 5.513, -10.6], [1.597, 2.767, -10.599], [1.604, 6.402, -10.092], [-0.026, 3.703, -10.091], [3.2, 3.69, -10.028], [-1.576, 6.441, -10.027], [-0.015, 3.69, -8.095], [1.597, 6.421, -8.095], [3.191, 3.687, -8.056], [1.603, 0.914, -8.056], [1.583, 2.765, -7.478], [1.595, 8.267, -7.478], [0.006, 5.518, -7.464], [-1.592, 2.763, -7.464], [-1.592, 2.763, -5.494], [0.004, 5.521, -5.494], [0.001, -0.006, -5.5], [1.591, 2.763, -5.5], [1.595, 6.441, -4.878], [-1.595, 6.442, -4.884], [3.189, 3.679, -4.884], [-0.0, 3.681, -4.878], [1.594, 6.443, -2.917], [-1.594, 6.443, -2.917], [3.188, 3.682, -2.917], [0.0, 3.682, -2.917], [-1.594, 2.761, -2.277], [0.0, 5.522, -2.277], [0.0, 0.0, -2.277], [1.594, 2.761, -2.277], [-1.594, 2.761, -0.32], [0.0, 5.522, -0.32], [0.0, 0.0, -0.32], [1.594, 2.761, -0.32], [1.594, 6.443, 0.32], [-1.594, 6.443, 0.32], [3.188, 3.682, 0.32], [0.0, 3.682, 0.32], [1.594, 6.443, 2.277], [-1.594, 6.443, 2.277], [3.188, 3.682, 2.277], [0.0, 3.682, 2.277], [-1.594, 2.761, 2.917], [0.0, 5.522, 2.917], [0.0, 0.0, 2.917], [1.594, 2.761, 2.917], [-1.592, 2.766, 4.868], [0.001, 5.525, 4.867], [0.002, 0.001, 4.868], [1.594, 2.764, 4.873], [1.594, 6.443, 5.51], [-1.594, 6.441, 5.508], [3.192, 3.686, 5.503], [-0.002, 3.687, 5.511], [3.194, 3.691, 7.451], [1.59, 6.436, 7.462], [-1.584, 6.442, 7.461], [-0.009, 3.694, 7.468], [1.6, 2.766, 8.057], [-3.185, 5.518, 8.099], [3.18, 5.523, 8.106], [0.001, 5.534, 8.127], [1.552, 2.822, 9.989], [1.585, 8.264, 10.034], [-1.544, 2.794, 10.07], [0.007, 5.477, 10.105], [1.58, 0.953, 10.64], [0.013, 3.674, 10.685], [3.189, 3.67, 10.655], [1.6, 6.448, 10.753], [1.336, 1.325, 12.672], [3.128, 3.747, 12.817], [1.693, 6.287, 12.918], [-0.224, 7.006, 14.496], [-2.761, 5.522, 14.514], [-0.401, 4.38, 15.061], [3.094, 3.845, 15.751], [1.177, 1.643, 16.469], [1.501, 6.594, 16.476], [1.312, 4.145, 17.599], [-1.06, 2.772, 17.604], [3.604, 2.956, 18.653], [-0.934, 5.29, 18.519], [1.993, 5.743, 19.644], [0.665, 2.522, 19.642], [-2.647, 5.513, 20.697], [-0.266, 6.888, 20.696], [-0.396, 4.364, 21.71], [3.059, 3.904, 21.734]]}, "structure_relaxed_in_r2scan": {"lattice_angstrom": [[4.783, 2.761, 0.0], [-3.188, 5.523, 0.0], [0.498, 2.679, 38.843]], "species": ["Sn", "Sn", "Co", "Co", "Sn", "Sn", "Sn", "Sn", "Ga", "Ga", "Ga", "Ga", "N", "N", "N", "N", "Ga", "Ga", "Ga", "Ga", "N", "N", "N", "N", "Ga", "Ga", "Ga", "Ga", "N", "N", "N", "N", "Ga", "Ga", "Ga", "Ga", "N", "N", "N", "N", "Ga", "Ga", "Ga", "Ga", "N", "N", "N", "N", "Ga", "Ga", "Ga", "Ga", "N", "N", "N", "N", "Ga", "Ga", "Ga", "Ga", "N", "N", "N", "N", "Ga", "Ga", "Ga", "Ga", "N", "N", "N", "N", "Ga", "Ga", "Ga", "Ga", "N", "N", "N", "N", "Sn", "Sn", "Sn", "Co", "Co", "Sn", "Sn", "Sn", "Sn", "Co", "Co", "Sn", "Sn", "Sn", "Sn", "Co", "Co", "Sn", "Sn"], "cartesian_positions_angstrom": [[-2.454, 4.376, -16.084], [0.987, 3.938, -16.097], [3.225, 2.81, -15.111], [0.865, 1.37, -15.112], [-0.104, 5.78, -13.765], [-1.414, 2.525, -13.764], [-3.088, 5.407, -13.211], [1.554, 2.891, -13.215], [-1.577, 2.734, -10.816], [-0.014, 5.55, -10.808], [-3.179, 5.516, -10.626], [1.595, 2.772, -10.627], [1.607, 6.405, -10.091], [-0.026, 3.71, -10.092], [3.198, 3.692, -10.022], [-1.58, 6.445, -10.022], [-0.016, 3.694, -8.122], [1.598, 6.421, -8.122], [3.192, 3.691, -8.078], [1.605, 0.918, -8.077], [1.582, 2.77, -7.47], [1.596, 8.268, -7.47], [0.008, 5.52, -7.458], [-1.591, 2.768, -7.458], [-1.595, 2.763, -5.505], [0.002, 5.52, -5.505], [-0.002, -0.007, -5.51], [1.587, 2.763, -5.51], [1.594, 6.441, -4.87], [-1.596, 6.442, -4.877], [3.188, 3.68, -4.877], [-0.002, 3.682, -4.87], [1.594, 6.443, -2.917], [-1.594, 6.443, -2.917], [3.188, 3.682, -2.917], [0.0, 3.682, -2.917], [-1.594, 2.761, -2.277], [0.0, 5.522, -2.277], [0.0, 0.0, -2.277], [1.594, 2.761, -2.277], [-1.594, 2.761, -0.32], [0.0, 5.522, -0.32], [0.0, 0.0, -0.32], [1.594, 2.761, -0.32], [1.594, 6.443, 0.32], [-1.594, 6.443, 0.32], [3.188, 3.682, 0.32], [0.0, 3.682, 0.32], [1.594, 6.443, 2.277], [-1.594, 6.443, 2.277], [3.188, 3.682, 2.277], [0.0, 3.682, 2.277], [-1.594, 2.761, 2.917], [0.0, 5.522, 2.917], [0.0, 0.0, 2.917], [1.594, 2.761, 2.917], [-1.597, 2.771, 4.876], [-0.004, 5.529, 4.875], [-0.002, 0.005, 4.874], [1.588, 2.769, 4.881], [1.589, 6.45, 5.506], [-1.598, 6.448, 5.505], [3.189, 3.691, 5.498], [-0.006, 3.693, 5.511], [3.189, 3.703, 7.454], [1.584, 6.45, 7.467], [-1.591, 6.456, 7.467], [-0.014, 3.707, 7.478], [1.596, 2.78, 8.056], [-3.192, 5.534, 8.097], [3.174, 5.534, 8.101], [-0.006, 5.549, 8.12], [1.545, 2.834, 9.998], [1.575, 8.284, 10.043], [-1.559, 2.809, 10.078], [-0.006, 5.495, 10.113], [1.567, 0.97, 10.641], [0.002, 3.691, 10.673], [3.179, 3.689, 10.669], [1.588, 6.466, 10.739], [1.318, 1.361, 12.688], [3.09, 3.796, 12.834], [1.656, 6.335, 12.915], [-0.236, 7.044, 14.483], [-2.815, 5.56, 14.488], [-0.428, 4.409, 14.738], [3.12, 3.785, 15.832], [1.192, 1.603, 16.494], [1.539, 6.528, 16.446], [1.376, 4.049, 17.681], [-1.022, 2.674, 17.68], [3.646, 2.875, 18.689], [-0.89, 5.212, 18.491], [2.027, 5.68, 19.663], [0.709, 2.438, 19.668], [-2.622, 5.46, 20.727], [-0.232, 6.822, 20.723], [-0.369, 4.307, 21.698], [3.088, 3.847, 21.741]]}}], "run_times": ["structure search with the learned potential PET-MAD (99 atoms): 435 s on 16 vCPUs (AMD EPYC).", "r²SCAN relaxation in our DFT code (99 atoms): 82 s on 16 vCPUs (AMD EPYC).", "r²SCAN single point in our DFT code (99 atoms): 532 s on 16 vCPUs (AMD EPYC)."]}